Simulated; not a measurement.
{"formula": "Sc3FeSi3", "space_group": "C2/m", "property": "surface energy and work function", "of": {"face": "(2 0 -1)", "termination": "Sc, with Sc2Si at 0.27 Å beneath it as cut"}, "method": {"name": "r²SCAN on a slab", "program": "dft", "known_error": "In our r²SCAN tests on four faces of Fe and Ni, work functions were 0.25 to 1.0 eV too low, and Fe's mean surface energy matched measurement; other magnets' are untested."}, "notes": ["The slab was started in the crystal's magnetic order, and no other was tried at the face.", "The surface stress is rough: in our test on one face of a metal, it went from 0.8 to 1.9 N/m with the mesh and the thickness.", "The moments are sizes, for each element's outermost atoms, however deep those lie. Each is within a sphere whose radius is about 0.4 of its atom's shortest bond, so a change in that bond at the face changes the value by that alone.", "The cut breaks 23.0 Sc–Sc (3.35 to 3.55 Å), 16.7 Sc–Si (2.77 to 2.93 Å), 4.2 Sc–Fe (2.97 Å) and 2.1 Si–Si (2.51 Å) bonds per nm², for the two new faces together.", "The slab is bare and stoichiometric. A learned potential (PET-OMat) chose its cut and starting positions, from which r²SCAN relaxed it. A reconstruction may have been missed, and no other thickness was tried.", "The remaining notes are on the crystal's structure and ground state.", "r²SCAN puts the magnetic metals Cr, Fe and Co too low in energy beside many of their compounds, so one that has been made can seem unstable, most of all where that element is among its competing phases.", "r²SCAN can give a metal moments that are too large, or that the real one lacks, and can choose the wrong order."], "structure": {"cell": {"a": 9.893, "b": 3.977, "c": 12.861, "beta": 110.77}, "sites": [["Sc", "4i", 0.0251, 0, 0.3778], ["Sc", "4i", 0.1002, 0, 0.9204], ["Sc", "4i", 0.2457, 0, 0.2265], ["Fe", "4i", 0.2562, 0, 0.5879], ["Si", "4i", 0.365, 0, 0.4549], ["Si", "4i", 0.382, 0, 0.9251], ["Si", "4i", 0.4536, 0, 0.7618]], "relaxed_in": "r²SCAN", "starting_structure": "a calculated one from the Open Quantum Materials Database", "slab": {"atoms": 84, "thickness_A": 14.8, "surface_cell": {"a": 3.98, "b": 24.06, "gamma": 90.0}}}, "values": {"surface_energy_J_per_m2": 1.25, "work_function_eV": 3.0, "tensile_surface_stress_averaged_over_directions_N_per_m": 0.8, "outer_atoms_move_out_from_slab_middle_A": {"Sc": -0.17}, "moment_within_spheres_of_topmost_atoms_μB": {"Fe": 1.73}, "their_moment_within_spheres_in_the_crystal_μB": {"Fe": 1.72}}, "ground_state": {"method": "r²SCAN", "program": "dft", "energy_above_hull_meV_per_atom": 2, "magnetic_order": "antiferromagnetic"}, "run_times": {"this_property": ["The learned potential PET-OMat, first guess at the structure, which DFT may not use (28 atoms): 14 s on 4 vCPUs (AMD EPYC).", "The learned potential PET-OMat, screening and relaxations of candidate slabs, 4 runs: from 55 s (at most 96 atoms, 1 face) to 5.1 min (at most 96 atoms, 9 faces) on 16 vCPUs (AMD EPYC), summing to 11 min.", "r²SCAN relaxation in a fixed cell, 4 runs (spin-polarised, cell with vacuum): from 1.8 min (28 atoms, 100 k-points, 5 steps) to 18 min (84 atoms, 20 k-points, 6 steps) on 16 vCPUs, summing to 26 min.", "r²SCAN single point, 7 runs (spin-polarised): from 71 s (28 atoms, 588 k-points) to 9.8 min (84 atoms, 42 k-points, cell with vacuum) on 16 vCPUs, summing to 24 min.", "Together these used 16 vCPU-hours.", "These runs were for 4 cuts of its faces together."]}}